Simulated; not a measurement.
{"formula": "Fe6Si5", "space_group": "C2/m", "property": "magnetic moments under pressure", "method": {"name": "r²SCAN, from cells of slightly less and more volume with the shape and atoms relaxed, at 0 K", "program": "dft", "known_error": "In our tests of r²SCAN on three strongly magnetic metals, the net moment's fall with pressure was within 12% of the measured one in two of them, but three times too small in YFe₂, and in 29 crystals whose d ln m/d ln V was 1 or more, another meta-GGA found no magnetic order in half, and typically differed by a factor of two in the rest."}, "notes": ["The remaining notes are on the crystal's structure and ground state.", "r²SCAN puts the magnetic metals Cr, Fe and Co too low in energy beside many of their compounds, so one that has been made can seem unstable, most of all where that element is among its competing phases.", "r²SCAN can give a metal moments that are too large, or that the real one lacks, and can choose the wrong order."], "caution": "Some of these results are doubtful; see the notes after them.", "structure": {"cell": {"a": 9.455, "b": 7.615, "c": 7.555, "beta": 109.43}, "sites": [["Fe", "4e", 0.25, 0.25, 0], ["Fe", "4g", 0, 0.2492, 0], ["Fe", "4i", 0.0728, 0, 0.774], ["Fe", "4i", 0.3761, 0, 0.4857], ["Fe", "8j", 0.2078, 0.2552, 0.3239], ["Si", "4i", 0.1325, 0, 0.4986], ["Si", "4i", 0.1593, 0, 0.1235], ["Si", "4i", 0.3517, 0, 0.9019], ["Si", "8j", 0.0509, 0.3053, 0.7136]], "relaxed_in": "r²SCAN", "starting_structure": "a guess, made by putting other elements into another crystal's structure, and relaxing or resizing it with learned potentials"}, "values": {"log_moment_slope_with_log_volume": 1.75, "hydrostatic_bulk_modulus_GPa": 159}, "ground_state": {"method": "r²SCAN", "program": "dft", "energy_above_hull_meV_per_atom": 77, "magnetic_order": "ferromagnetic"}, "notes_on_the_results": {"notes": ["With 2% less and more volume (steps of 0.02 in ln V), and the shape and atoms relaxed, in the same magnetic order, the pressure changes by +3.38 and −2.97 GPa, which is a bulk modulus of 159 GPa. Each 1% of volume changes a by 0.28%, b by 0.35% and c by 0.31%, and the angles too.", "The integral of the spin density's size, which is 1.19 μB per atom, changes by −3.46% when squeezed and by +3.54% when stretched, so d ln m/d ln V is 1.75. The net moment changes by −0.351 and +0.365 μB per formula unit.", "Its elastic constants didn't settle whether the structure is mechanically stable, and these results are for it with its symmetry kept."]}, "run_times": {"this_property": ["r²SCAN relaxation in a fixed cell, 9 runs (22 atoms, 384 k-points, spin-polarised): from 2.9 min to 4.8 min (both of those: 5 steps) on 16 vCPUs (Intel Xeon), summing to 32 min."]}}